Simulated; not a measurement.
{"property": "cleavage", "host": "NbP", "host_structure": "NbAs-type", "plane": "(1 0 0)", "series": ["The cleavage of NbAs-type NbP", "The cleavage of NbAs-type crystals on (1 0 0)"], "definition": "The work of separation is the energy to part the crystal at a cut, per unit area, and so is the sum of the two new faces' energies. The rigid one moves the two sides apart with no atom relaxed, and the traction is its slope with the opening. The cut is the one with the lowest relaxed work that was found in the plane's own cell, and the lowest work also counts any wider cell that was searched. Griffith's toughness is the stress intensity at which a sharp mode-I crack on this plane releases the lowest work, by anisotropic elasticity in plane strain. It is given as a range over the directions of the crack's front. It leaves out lattice trapping and plastic flow, so a ductile metal's real toughness is far higher. The z axis is the plane's normal, so a slab's upper face is (1 0 0).", "method": "r²SCAN in VASP 6.6.1 (a patched build), on 40 atoms that are 16.7 Å thick, in a cell of 3.34 × 11.45 Å, with about 12.5 Å of vacuum once they're apart. The learned potential PET-MAD ranked 12 cuts of the plane's own cell, and searched the lowest for other forms, in 166 relaxations from shakes and bursts of heat. No wider cell was searched. r²SCAN then relaxed the starts that are listed, and every value and structure here is DFT's. No atom was added or removed, and a reconstruction of a longer period would be missed. Proposed forms in which a layer peels off were left out, since in a metastable crystal they begin another phase. So were clean faces on which the search's heat or hard shakes had put an atom on another element's site, or sunk one metal below another, which takes diffusion. The slab's middle, with 12 of its atoms, was held as in the crystal. The rest was relaxed on 20 k-points, and the energy is on 64 k-points, with Methfessel–Paxton smearing of 0.2 eV and, where its faces differ, a dipole correction. A relaxation had that only if the slab has a gap and its two vacuum levels differ by over 1 eV. The closed cell has the same points in the plane, and its cut was opened by lengthening its third vector, with fewer points along that as it opens, which can move the curve's tail by up to 3% of the work. All values are from plane waves to 600 eV and the PAW datasets Nb_sv_GW and P_h. Stresses were corrected for the basis's Pulay stress. Moments, parallel on each face, were tried on any d elements among the atoms that lose bonds. A magnetic state is given if it's over 4 meV lower, so where moments are just setting in, a traction can be too high by a few per cent of the peak. PBEsol, RPBE and r²SCAN+rVV10 repeated the key energies, and the traction at r²SCAN's peak, as single points on its structures, strained to their own lattices, but for r²SCAN+rVV10, which is on r²SCAN's. The other functionals had the starting moments of r²SCAN's magnetic states, and tried no others. Bader's charges are from critic2. Neighbours are listed out to 3.10 Å, or to 1.22 times the nearest one's distance if that is more, and gaps are those on the k-mesh. There is no spin–orbit coupling, zero-point motion or temperature.", "known_errors": "The main method missed its check against published measurements, most of them taken from abstracts or at second hand: Griffith's toughness was off by 64% (1.3 MPa√m) at the median of 12 measured planes of metallic crystals, and too low in 9, as plastic flow adds to the real one, and the order was right in 60% of the pairs whose measurements differ by over 30%. The plane of lowest toughness was one that is seen to cleave most readily in 36 of 47 crystals. In a sample of planes, a finer k-mesh or a thicker slab moved the work by under 1%, but by 3% where a face reconstructs deeply. Single points in a second code, our DFT code, on the same structures gave most works within 2%, and all within about 4%. With dispersion a slab still attracts its images: twice the vacuum raised such functionals' works by up to 0.013 J/m², which is 3% of a layered crystal's. A harder search of the wider cells was then added wherever a wider form competes, except in metallic elements, but such a plane may have a still lower one. The traction is that of the cut of the lowest rigid work, and on the learned potential another cut's peak is over 10% lower in 4% of planes.", "doubts": ["Some of these results are doubtful; see the notes after them."], "rigid_work_of_separation_J_per_m2": {"r2SCAN": 5.92, "PBEsol": 6.23, "RPBE": 5.17, "r2SCAN+rVV10": 6.47}, "relaxed_work_of_separation_J_per_m2": {"r2SCAN": 5.23, "PBEsol": 5.75, "RPBE": 4.51, "r2SCAN+rVV10": 5.8}, "agreement_on_the_lowest_work": "The methods span 1.29 J/m², or 24% of their mean size.", "peak_traction_GPa": {"r2SCAN": 38.6, "PBEsol": 40.8, "RPBE": 35.4, "r2SCAN+rVV10": 39.9}, "agreement_on_the_traction": "The methods span 5.4 GPa, or 14% of their mean size.", "opening_at_the_peak_r2SCAN_ang": 0.64, "Griffith_toughness_r2SCAN_MPa_sqrt_m": [1.24, 1.34], "stiffness_along_the_normal_r2SCAN_GPa": 346, "cut": {"bonds_broken_in_the_cell": "2 Nb–P of 2.54 Å, 8 Nb–P of 2.55 Å", "outermost_atoms": "2 Nb + 1 P on the upper face and 1 P on the lower", "shape": "it shares one atomic plane's atoms between the sides", "bonds_broken_per_nm2": 26.1, "rigid_work_per_broken_bond_r2SCAN_eV": 1.41}, "perfect_crystal_r2SCAN": {"space_group": "I4_1md (109)", "conventional_cell_to_which_the_indices_refer": {"a_ang": 3.34, "c_ang": 11.449}, "atoms": [{"element": "Nb", "neighbours_ang": "6 P at 2.543", "bader_charge_e": 1.2}, {"element": "P", "neighbours_ang": "6 Nb at 2.543", "bader_charge_e": -1.2}]}, "rigid_opening_r2SCAN": {"columns": ["opening_ang", "energy_J_per_m2", "traction_GPa", "largest_moment_muB"], "rows": ["0 | 0.0 | 0.02 | –", "0.15 | 0.149 | 18.4 | –", "0.3 | 0.52 | 30.0 | –", "0.45 | 1.021 | 36.2 | –", "0.6 | 1.586 | 38.5 | –", "0.64 | 1.74 | 38.6 | –", "0.8 | 2.36 | 37.4 | –", "1.05 | 3.237 | 32.4 | –", "1.4 | 4.215 | 23.3 | –", "1.9 | 5.082 | 11.9 | 0.35", "2.6 | 5.598 | 4.02 | 0.47", "3.6 | 5.818 | 1.02 | 0.53", "apart | 5.92 | – | 0.58"]}, "starts_on_the_coarser_mesh_r2SCAN": [{"start": "the rigid cut", "work_J_per_m2": 5.59}, {"start": "the rigid cut", "cut": {"bonds_broken_in_the_cell": "2 Nb–P of 2.54 Å, 8 Nb–P of 2.55 Å", "outermost_atoms": "1 P on the upper face and 2 Nb + 1 P on the lower", "shape": "it shares one atomic plane's atoms between the sides"}, "work_J_per_m2": 5.59}, {"start": "the rigid cut", "cut": {"bonds_broken_in_the_cell": "2 Nb–P of 2.54 Å, 8 Nb–P of 2.55 Å", "outermost_atoms": "2 Nb + 2 P on both faces", "gap_between_its_atomic_planes_ang": 1.67}, "work_J_per_m2": 5.66}, {"start": "the potential's lowest", "work_J_per_m2": 5.23, "ended": "as the one given"}, {"start": "the potential's lowest", "cut": {"bonds_broken_in_the_cell": "2 Nb–P of 2.54 Å, 8 Nb–P of 2.55 Å", "outermost_atoms": "1 P on the upper face and 2 Nb + 1 P on the lower", "shape": "it shares one atomic plane's atoms between the sides"}, "work_J_per_m2": 5.29}, {"start": "a trial of moments", "cut": {"bonds_broken_in_the_cell": "2 Nb–P of 2.54 Å, 8 Nb–P of 2.55 Å", "outermost_atoms": "1 P on the upper face and 2 Nb + 1 P on the lower", "shape": "it shares one atomic plane's atoms between the sides"}, "work_J_per_m2": 5.28}, {"start": "a shake of the best", "work_J_per_m2": 5.23}], "relaxed_slab_r2SCAN": {"work_function_eV": {"upper_face": 5.08, "lower_face": 5.32}, "outermost_atoms_of_the_upper_face": [{"element": "P", "depth_ang": 0.0, "moved_outwards_ang": 2.37, "moved_sideways_ang": 0.1, "neighbours_ang": "2 Nb at 2.414, 1 Nb at 2.448", "bader_charge_e": -0.96}, {"element": "P", "depth_ang": 0.81, "moved_outwards_ang": -0.11, "moved_sideways_ang": 1.66, "neighbours_ang": "2 Nb at 2.511, 1 Nb at 2.564, 1 Nb at 2.620", "bader_charge_e": -1.03}, {"element": "Nb", "depth_ang": 1.54, "moved_outwards_ang": -0.84, "moved_sideways_ang": 1.97, "neighbours_ang": "1 P at 2.448, 1 P at 2.620, 1 P at 2.695, 2 Nb at 2.760", "bader_charge_e": 0.85}, {"element": "Nb", "depth_ang": 1.57, "moved_outwards_ang": -0.87, "moved_sideways_ang": 2.09, "neighbours_ang": "2 P at 2.414, 1 P at 2.473, 1 Nb at 2.876", "bader_charge_e": 0.86}, {"element": "P", "depth_ang": 2.36, "moved_outwards_ang": 0.01, "moved_sideways_ang": 0.14, "neighbours_ang": "1 Nb at 2.473, 2 Nb at 2.546, 2 Nb at 2.559", "bader_charge_e": -1.24}], "outermost_atoms_of_the_lower_face": [{"element": "P", "depth_ang": 0.0, "moved_outwards_ang": -0.14, "moved_sideways_ang": 1.92, "neighbours_ang": "1 Nb at 2.446, 2 Nb at 2.471", "bader_charge_e": -0.93}, {"element": "P", "depth_ang": 1.5, "moved_outwards_ang": 0.03, "moved_sideways_ang": 0.13, "neighbours_ang": "2 Nb at 2.476, 2 Nb at 2.533", "bader_charge_e": -0.96}, {"element": "P", "depth_ang": 1.58, "moved_outwards_ang": -0.05, "moved_sideways_ang": 0.06, "neighbours_ang": "1 Nb at 2.418, 2 Nb at 2.503", "bader_charge_e": -0.77}, {"element": "Nb", "depth_ang": 1.6, "moved_outwards_ang": -0.07, "moved_sideways_ang": 0.04, "neighbours_ang": "1 P at 2.446, 2 P at 2.476, 2 P at 2.497", "bader_charge_e": 1.29}, {"element": "Nb", "depth_ang": 1.61, "moved_outwards_ang": -0.08, "moved_sideways_ang": 0.13, "neighbours_ang": "1 P at 2.433, 2 P at 2.471, 2 P at 2.549", "bader_charge_e": 1.31}], "structure": {"cell_ang": [[3.34, 0.0, 0.0], [0.0, 11.449, 0.0], [0.0, 0.0, 29.2]], "atoms_ang": ["Nb 5.009 17.047 8.004", "Nb 3.339 14.352 7.995", "P 5.009 12.526 7.895", "P 3.339 4.749 6.392", "Nb 6.679 22.930 9.487", "Nb 5.009 20.073 9.558", "P 6.679 18.135 9.592", "P 3.339 9.598 7.969", "Nb 8.349 28.626 11.265", "Nb 6.679 25.745 11.286", "P 8.349 23.826 11.260", "P 5.009 15.235 9.629", "Nb 10.019 34.349 12.930", "Nb 8.349 31.487 12.930", "P 10.019 29.573 12.930", "P 6.679 21.001 11.251", "Nb 11.689 40.074 14.600", "Nb 10.019 37.211 14.600", "P 11.689 35.298 14.600", "P 8.349 26.711 12.930", "Nb 13.359 45.798 16.270", "Nb 11.689 42.936 16.270", "P 13.359 41.023 16.270", "P 10.019 32.436 14.600", "Nb 15.029 51.527 17.924", "Nb 13.359 48.618 17.896", "P 15.029 46.715 17.965", "P 11.689 38.160 16.270", "Nb 16.699 57.281 19.664", "Nb 15.029 54.435 19.668", "P 16.699 52.562 19.532", "P 13.359 43.901 17.997", "Nb 18.369 62.853 21.061", "Nb 16.699 60.260 21.243", "P 18.369 58.339 21.289", "P 15.029 49.530 19.535", "Nb 21.709 67.447 22.083", "Nb 20.039 64.782 22.115", "P 20.039 62.265 22.841", "P 16.699 55.238 23.652"]}}, "notes_on_the_results": {"doubts": ["From either of two starts, a single point for PBEsol's value kept under half the moments of the state that it repeats, so it may be another magnetic state's.", "r²SCAN gave the host's atoms at the faces moments of up to 0.58 μB, though the crystal isn't a magnet. It tends to overstate metals' magnetism."]}, "run_times": ["r²SCAN relaxation of the crystal, in VASP (4 atoms): 1,287 s on 16 vCPUs (AMD EPYC).", "a search of cuts and their faces on the learned potential PET-MAD, 2 runs (40 atoms): 563 to 694 s each on 16 vCPUs (AMD EPYC).", "r²SCAN relaxation of a slab, in VASP, 7 runs (40 atoms): 3,629 to 6,064 s each on 32 vCPUs (AMD EPYC, Intel Xeon).", "r²SCAN trial of moments, in VASP (40 atoms): 6,682 s on 32 vCPUs (AMD EPYC).", "r²SCAN relaxation of a slab, from a shake, in VASP (40 atoms): 5,305 s on 32 vCPUs (AMD EPYC).", "r²SCAN single point of a slab, in VASP, 5 runs (40 atoms): 1,883 to 22,448 s each on 32 vCPUs (AMD EPYC, Intel Xeon).", "r²SCAN single point of the closed cell, in VASP (40 atoms): 1,821 s on 32 vCPUs (Intel Xeon).", "r²SCAN single point of a partly opened cut, in VASP, 11 runs (40 atoms): 1,867 to 15,056 s each on 32 vCPUs (AMD EPYC, Intel Xeon).", "PBEsol relaxation of the crystal, in VASP (4 atoms): 212 s on 16 vCPUs (AMD EPYC).", "PBEsol single point of the closed cell, in VASP (40 atoms): 1,461 s on 32 vCPUs (AMD EPYC).", "PBEsol single point of a slab, in VASP, 3 runs (40 atoms): 3,528 to 6,110 s each on 32 vCPUs (AMD EPYC, Intel Xeon).", "PBEsol single point of a partly opened cut, in VASP (40 atoms): 2,544 s on 32 vCPUs (AMD EPYC).", "RPBE relaxation of the crystal, in VASP (4 atoms): 180 s on 16 vCPUs (AMD EPYC).", "RPBE single point of the closed cell, in VASP (40 atoms): 1,557 s on 32 vCPUs (Intel Xeon).", "RPBE single point of a slab, in VASP, 3 runs (40 atoms): 2,117 to 8,221 s each on 32 vCPUs (AMD EPYC, Intel Xeon).", "RPBE single point of a partly opened cut, in VASP (40 atoms): 2,816 s on 32 vCPUs (AMD EPYC).", "r²SCAN+rVV10 single point of the closed cell, in VASP (40 atoms): 1,298 s on 32 vCPUs (AMD EPYC).", "r²SCAN+rVV10 single point of a slab, in VASP, 2 runs (40 atoms): 3,742 to 11,674 s each on 32 vCPUs (AMD EPYC, Intel Xeon).", "r²SCAN+rVV10 single point of a partly opened cut, in VASP (40 atoms): 2,014 s on 32 vCPUs (Intel Xeon).", "r²SCAN phonons and stiffness of the unstrained crystal, in VASP (32 atoms): 7,506 s on 32 vCPUs (Intel Xeon)."]}